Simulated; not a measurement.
{"formula": "Sc2CrAuC", "space_group": "P4/mmm", "property": "orbital make-up of the electronic states", "method": {"name": "r²SCAN, with Löwdin's projections of the states", "program": "our DFT code", "known_error": "In our tests on 61 crystals, our DFT code and VASP agreed within 0.05 eV on a centre and 1 point on a share nine times in ten, but another choice of orbitals often changes a share by 10 to 60% of itself, and typically moves a centre by 0.1 eV, or by 0.3 for an early metal's d and 0.7 for a metal's p."}, "notes": ["Our DFT code projects the states on free atoms' orbitals, made orthogonal by Löwdin's method, and our own script averages over energy, so counts and shares are approximate.", "A shell's centre is the mean energy of the middle 80% of its filled states, over all its element's atoms, and its marks are the means around their 10% and 90% points. Its count includes its share of the bonds, so a formally empty shell has one too.", "Energies are from the Fermi level, and states are counted down to −12 eV, or −17 for Sc 3d, Cr 3d and C 2p. A shell may have gaps between its marks, so its centre is a mean and needn't be a level. Weight in a distant band can pull a mark far out, and the centre too.", "Densities of states are of both spins, and are converged to about 5%, except beside narrow peaks and in dips. Those at the Fermi level are averaged over about 0.1 eV, so beside a steep edge they take in its tail.", "The rest of the states lies in shells that aren't named, such as most elements' outer s, or in no orbital, as between the atoms. Most metals' empty p shells aren't projected on, so their neighbours' counts and shares take in part of that weight.", "The d shell of Sc is wide enough to take in part of the neighbours' states, so its weight in the filled states and at the Fermi level can be too high.", "These states are calculated without spin–orbit coupling, which would split Au 5d.", "The remaining notes are on the crystal's structure and ground state.", "r²SCAN puts the magnetic metals Cr, Fe and Co too low in energy beside many of their compounds, so one that has been made can seem unstable, most of all where that element is among its competing phases.", "r²SCAN can give a metal moments that are too large, or that the real one lacks, and can choose the wrong order."], "values": {"filled_shells": {"Sc 3d": {"electrons_per_atom": 1.8, "centre_eV": -2.3, "lower_mark_eV": -6.1, "upper_mark_eV": -0.3}, "Cr 3d": {"electrons_per_atom": 4.9, "centre_eV": -2.18, "lower_mark_eV": -4.8, "upper_mark_eV": -0.6}, "Au 5d": {"electrons_per_atom": 9.6, "centre_eV": -4.71, "lower_mark_eV": -5.1, "upper_mark_eV": -4.0}, "C 2p": {"electrons_per_atom": 3.5, "centre_eV": -3.2, "lower_mark_eV": -5.1, "upper_mark_eV": -1.5}}, "states_at_the_fermi_level_per_eV_per_atom": 0.38, "mean_states_per_eV_per_atom_in_ranges_from_the_fermi_level": {"−1.5 to 0 eV": 0.62, "−0.3 to 0 eV": 0.52, "0 to 0.3 eV": 0.27, "0 to 1.5 eV": 0.65}, "shares_at_the_fermi_level_percent": {"Sc 3d": 42, "Cr 3d": 24, "C 2p": 6, "Au 5d": 5, "the rest": 23}, "states_at_the_fermi_level_per_eV_per_atom_of_its_element": {"Sc 3d": 0.4, "Cr 3d": 0.46, "Au 5d": 0.091, "C 2p": 0.11}}, "structure": {"cell": {"a": 4.574, "c": 3.855}, "sites": [["Sc", "2e", 0, 0.5, 0.5], ["Cr", "1a", 0, 0, 0], ["Au", "1c", 0.5, 0.5, 0], ["C", "1b", 0, 0, 0.5]], "relaxed_in": "r²SCAN", "starting_structure": "a calculated one from the Alexandria database"}, "ground_state": {"method": "r²SCAN", "program": "our DFT code", "energy_above_hull_meV_per_atom": 21, "magnetic_order": "ferromagnetic"}, "notes_on_the_results": {"notes": ["Within 1.5 eV of the Fermi level the density of states, per eV and atom and averaged over about 0.1 eV, is highest (1.23) at +1.35 eV. Within 1.5 eV of the Fermi level it is lowest (0.24) at +0.25 eV."]}, "run_times": {"this_property": ["Our DFT code, r²SCAN single point with density of states (5 atoms, 576 k-points, 3,332-point k-mesh for the density of states, spin-polarised): 37 s on 16 vCPUs (Intel Xeon)."]}}